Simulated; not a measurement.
{"formula": "Ba6PtAu2", "space_group": "P2_1/c", "property": "Bader charges", "method": {"name": "r²SCAN, with Bader's analysis of the density", "program": "our DFT code", "known_error": "In our tests on over 100 crystals, our DFT code's and VASP's mean charges of an element differed by 0.01 e in the median, and by about 0.3 e at most, in perchlorates, where our DFT code's match a calculation with all the electrons."}, "notes": ["Sites are numbered by element in the order of the structure's list, and are given only where an element's atoms differ by 0.05 e or more.", "A Bader charge is not an oxidation state: in a salt it's usually smaller, and in an alloy it also counts how the atoms share the space.", "Our own script averages the atoms' charges, and gives any maximum of the density on a bond between two like atoms of a non-metal or metalloid to those atoms.", "Electrons between the atoms, as in an electride, count as an atom's unless the density has a maximum there.", "The values leave out spin–orbit coupling."], "structure": {"cell": {"a": 7.922, "b": 8.458, "c": 13.659, "beta": 119.27}, "sites": [["Ba", "4e", 0.0682, 0.0648, 0.2369], ["Ba", "4e", 0.2603, 0.6908, 0.0885], ["Ba", "4e", 0.376, 0.1805, 0.062], ["Pt", "2a", 0, 0, 0], ["Au", "4e", 0.3294, 0.1075, 0.7806]], "relaxed_in": "r²SCAN", "starting_structure": "a calculated one from the Open Quantum Materials Database"}, "values": {"mean_charges_e": {"Ba": 0.88, "Pt": -1.87, "Au": -1.7}, "charges_of_unlike_sites_e": {"Ba1": 0.8, "Ba2": 0.87, "Ba3": 0.97}, "mean_basin_volumes_Å3": {"Ba": 42.2, "Pt": 43.1, "Au": 51.5}}, "ground_state": {"method": "r²SCAN", "program": "our DFT code", "energy_above_hull_meV_per_atom": 8, "magnetic_order": "none"}, "run_times": {"this_property": ["Our DFT code, r²SCAN single point with Bader charges (18 atoms, 120 k-points): 43 s on 16 vCPUs (AMD EPYC)."]}}